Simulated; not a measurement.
{"formula": "Sr3Al3Ge2SbO14", "space_group": "P321", "property": "dielectric response", "method": {"name": "r²SCAN perturbation theory, at 0 K", "program": "dft", "known_error": "In our tests against measurements, in r²SCAN, electronic permittivities of main-group and closed-shell compounds were typically 4% too high (65 crystals), and static ones under 20 were 4% off (85, mostly measured at room temperature)."}, "notes": ["The indices and the reflectance, at normal incidence, hold well below the gap and above the vibrations, and the polarisability is by Clausius and Mossotti's relation. A single permittivity is a mean over directions, and the single index and the reflectance follow from the mean electronic permittivity. The principal indices are listed lowest first, and the birefringence is their spread.", "Tensors have x along a and y in the plane of a and b, and a Born tensor is that of the atom at its site's listed position, with a row for each direction of the field. An element's sites are numbered in the structure's order.", "The listed frequencies are harmonic, at Γ and transverse, with each degenerate set given once. Stability away from Γ wasn't calculated.", "The static permittivity is for a cell that keeps its shape, so it leaves out any part from a piezoelectric strain.", "The values leave out spin–orbit coupling.", "The remaining notes are on the crystal's structure and ground state.", "The gap in r²SCAN is typically 20 to 30% too narrow, by our tests."], "values": {"static_permittivity": 10.5, "electronic_permittivity": 3.06, "ionic_permittivity": 7.46, "refractive_index": 1.75, "principal_refractive_indices": [1.744, 1.744, 1.756], "birefringence": 0.011, "reflectance_below_the_gap": 0.074, "electronic_polarisability_Å3_per_formula_unit": 29.3, "static_permittivity_tensor": [[9.54, 0, 0], [0, 9.54, 0], [0, 0, 12.5]], "electronic_permittivity_tensor": [[3.04, 0, 0], [0, 3.04, 0], [0, 0, 3.08]], "born_charges_e": [{"site": "Sr", "mean": 2.49, "tensor": [[2.61, 0, 0], [0, 2.53, -0.07], [0, 0.08, 2.35]]}, {"site": "Al", "mean": 2.81, "tensor": [[3.03, 0, 0], [0, 2.6, 0.4], [0, -0.22, 2.82]]}, {"site": "Ge", "mean": 3.04, "tensor": [[3.02, -0.03, 0], [0.03, 3.02, 0], [0, 0, 3.07]]}, {"site": "Sb", "mean": 4.34, "tensor": [[4.1, 0, 0], [0, 4.1, 0], [0, 0, 4.82]]}, {"site": "O1", "mean": -1.78, "tensor": [[-1.63, 0.02, 0], [-0.02, -1.63, 0], [0, 0, -2.1]]}, {"site": "O2", "mean": -1.92, "tensor": [[-1.69, 0.01, 0.27], [-0.02, -2.0, 0.38], [0.31, 0.3, -2.08]]}, {"site": "O3", "mean": -1.87, "tensor": [[-2.46, 0.22, 0.01], [0.21, -1.52, -0.07], [-0.09, -0.07, -1.63]]}], "infrared_active_frequencies_cm-1": [63, 109, 111, 123, 132, 135, 158, 169, 191, 198, 213, 235, 277, 302, 314, 329, 345, 349, 358, 368, 392, 478, 531, 559, 567, 598, 610, 708, 754, 776, 791, 795, 827, 875], "permittivity_that_each_adds": [1.75, 0.21, 0.39, 0.21, 0.25, 0.8, 0.06, 0.29, 0.19, 0.0, 0.19, 0.29, 0.33, 0.6, 0.03, 0.0, 0.01, 0.13, 0.32, 0.22, 0.11, 0.04, 0.06, 0.09, 0.01, 0.05, 0.09, 0.25, 0.18, 0.13, 0.08, 0.03, 0.03, 0.0], "other_optical_frequencies_cm-1": [130, 170, 231, 271, 425, 550, 555, 781, 798, 879], "highest_polar_longitudinal_frequency_cm-1": 886}, "structure": {"cell": {"a": 8.311, "c": 5.051}, "sites": [["Sr", "3e", 0.4259, 0, 0], ["Al", "3f", 0.7512, 0, 0.5], ["Ge", "2d", "1/3", "2/3", 0.4771], ["Sb", "1a", 0, 0, 0], ["O", "2d", "1/3", "2/3", 0.8167], ["O", "6g", 0.0969, 0.2194, 0.7633], ["O", "6g", 0.1586, 0.6998, 0.3339]], "relaxed_in": "r²SCAN", "starting_structure": "a calculated one from the Materials Cloud three-dimensional crystals database, as copied in the data set Massive Atomic Diversity"}, "ground_state": {"method": "r²SCAN", "program": "dft", "energy_above_hull_meV_per_atom": 0, "magnetic_order": "none"}, "notes_on_the_results": {"notes": ["Of the 7.46 that the ions add to the mean permittivity, 1.75 comes from the vibration at 63 cm⁻¹ (kinetic energy 70% O and 23% Sr), 0.80 from that at 135 cm⁻¹ (34% Ge, 31% Sr and 28% O) and 0.60 from that at 302 cm⁻¹ (72% O, 13% Al and 10% Ge). The polar vibrations' mean frequency, weighted by what each adds and taken over inverse squares, is 110 cm⁻¹.", "The lowest optical vibration's kinetic energy is 70% O and 23% Sr, and the highest one's 88% O and 10% Al."]}, "run_times": {"this_property": ["r²SCAN DFPT Γ-point phonons, permittivity and Born charges with their ground state (23 atoms, 36 k-points, 6×6×6 k-mesh for the field's response in a reduced basis): 2.0 min on one H100 GPU."]}}